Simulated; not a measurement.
{"formula": "Ba2LaSe3", "space_group": "P-3m1", "property": "electric field gradients and quadrupole couplings", "method": {"name": "r²SCAN+rVV10", "program": "dft", "known_error": "In our tests on 74 crystals, 83 quadrupole couplings of various elements lay typically 10% from the measured ones, and within 25% four times in five, though small ones can be far off."}, "notes": ["The gradients are for atoms at rest. Vzz is the tensor's principal value of largest size. A coupling is the size of eQVzz/h, for the isotope's tabulated quadrupole moment Q (Stone, IAEA, INDC(NDS)-0833, 2021). A site's number counts its element's sites in the structure's order."], "caution": "Some of these results are doubtful; see the notes after them.", "values": {"sites": {"Ba": {"Vzz_1e21_V_per_m2": -2.71, "asymmetry": 0.0, "isotope": "137Ba", "quadrupole_coupling_size_MHz": 15.5, "highest_NQR_line_MHz": 7.75}, "La": {"Vzz_1e21_V_per_m2": 2.48, "asymmetry": 0.0, "Vzz_axis": "along c", "isotope": "139La", "quadrupole_coupling_size_MHz": 12.4, "highest_NQR_line_MHz": 2.65}, "Se1": {"Vzz_1e21_V_per_m2": 1.88, "asymmetry": 0.0}, "Se2": {"Vzz_1e21_V_per_m2": -1.07, "asymmetry": 0.0}}}, "structure": {"cell": {"a": 4.491, "c": 11.27}, "sites": [["Ba", "2d", "1/3", "2/3", 0.3275], ["La", "1a", 0, 0, 0], ["Se", "1b", 0, 0, 0.5], ["Se", "2d", "1/3", "2/3", 0.8515]], "relaxed_in": "r²SCAN+rVV10", "starting_structure": "a calculated one from the Open Quantum Materials Database"}, "ground_state": {"method": "r²SCAN+rVV10", "program": "dft", "energy_above_hull_meV_per_atom": 29, "magnetic_order": "none"}, "notes_on_the_results": {"notes": ["At Ba, Se1 and Se2, a coarser mesh of k-points may change the gradient by up to a quarter, or by 0.04 × 10²¹ V/m² where it is small."]}, "run_times": {"this_property": ["r²SCAN+rVV10 single point with electric field gradients, 2 runs (6 atoms): 11 s (1,125 k-points) and 16 s (1,944 k-points) on 16 vCPUs (AMD EPYC)."]}}